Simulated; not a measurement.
{"series": "Core levels after a step on bare β-Ga₂O₃(010): HfL₄ dissociates at its bond to L", "what_changes": "the ligand L", "about": "These values are gathered from the members' own records, and the series may have further members that aren't given here. A pair of members is compared in the methods that have both. The methods disagree on it if two put it in opposite orders, each by more than any stated margin, and it's otherwise too close to tell if one is within that margin. Signs are counted likewise. A percentage is null where the mean size is within the margin. Agreement between methods doesn't show that they're right.", "quantities": [{"quantity": "Hf 4f7/2 binding energy from the clean face's vacuum level, in eV", "methods_and_checks": ["Plane-wave PAW DFT in VASP 6.6.1, as the difference of total energies with and without a core hole, corrected on a surface for the hole's periodic images. Each functional takes the same structure, which r²SCAN+rVV10 in our DFT code relaxed, mostly from a learned potential's proposal. Each element's binding energies are tied to one measured line, so the functionals' agreement on their size shows little, and it's their changes between members that test them. The runs have a frozen core, and on our test molecules r²SCAN's 2p shifts of Al, Si, P and S were on average 6 to 7% larger than all-electron PySCF's, by up to 0.6 eV, and some metals' were off by as large a share or more. A small shift whose initial- and final-state parts nearly cancel can be off by a larger one. A member with unlike atoms of an element gives the sort that its note names. Unless the quantity names an element, that atom can be of another element from one member to the next, as the one that binds comes first. Outside metals each face has its own zero, its vacuum level, so a change of binding energy between faces includes that of their potentials, and spectra wouldn't show it as it stands. Members can differ in their site and coverage, and their own records have the known errors."], "members": [{"member": "Cl", "note": "4f7/2 of Hf in Cl3Hf, bonded to 3 Cl, and to 2 O of the surface; its own record has a doubt; its sort is unchecked against measurements", "r²SCAN": 22.99, "HSE06": 23.01, "PBEsol": 22.58}, {"member": "NMe₂", "note": "4f7/2 of Hf in C6H18HfN3, bonded to 3 N, and to 2 O of the surface; its sort is unchecked against measurements", "r²SCAN": 21.93, "HSE06": 21.93, "PBEsol": 21.6}], "agreement": {"margin": 0.1, "all methods": {"on_each_member's_sign": {"agree": 2, "disagree": 0}, "on_each_pair's_order": {"agree": 1, "disagree": 0}}, "HSE06 against r²SCAN": {"on_each_member's_sign": {"agree": 2, "disagree": 0}, "on_each_pair's_order": {"agree": 1, "disagree": 0}, "mean_difference": 0.01, "mean_absolute_difference_as_percent_of_the_mean_size": 0.0, "mean_absolute_difference_in_changes_between_members_as_percent_of_their_mean_size": 1.9}, "PBEsol against r²SCAN": {"on_each_member's_sign": {"agree": 2, "disagree": 0}, "on_each_pair's_order": {"agree": 1, "disagree": 0}, "mean_difference": -0.37, "mean_absolute_difference_as_percent_of_the_mean_size": 1.6, "mean_absolute_difference_in_changes_between_members_as_percent_of_their_mean_size": 7.5}}}, {"quantity": "shift from the substrate's own line, of a surface atom that the species has changed, in eV", "methods_and_checks": ["Plane-wave PAW DFT in VASP 6.6.1, as the difference of total energies with and without a core hole, corrected on a surface for the hole's periodic images. Each functional takes the same structure, which r²SCAN+rVV10 in our DFT code relaxed, mostly from a learned potential's proposal. Each element's binding energies are tied to one measured line, so the functionals' agreement on their size shows little, and it's their changes between members that test them. The runs have a frozen core, and on our test molecules r²SCAN's 2p shifts of Al, Si, P and S were on average 6 to 7% larger than all-electron PySCF's, by up to 0.6 eV, and some metals' were off by as large a share or more. A small shift whose initial- and final-state parts nearly cancel can be off by a larger one. A member with unlike atoms of an element gives the sort that its note names. Unless the quantity names an element, that atom can be of another element from one member to the next, as the one that binds comes first. Outside metals each face has its own zero, its vacuum level, so a change of binding energy between faces includes that of their potentials, and spectra wouldn't show it as it stands. Members can differ in their site and coverage, and their own records have the known errors."], "members": [{"member": "Cl", "note": "2p3/2 of surface Ga bonded to 3 O, and to Cl of the species; the mean of 2 at 0.17 and 2 at 0.65 in r²SCAN; its own record has a doubt; its sort is unchecked against measurements", "r²SCAN": 0.41, "HSE06": 0.41, "PBEsol": 0.41}, {"member": "NMe₂", "note": "2p3/2 of surface Ga bonded to 3 O, and to N of the species; the mean of 2 at -0.35 and 2 at 0.10 in r²SCAN; its sort is unchecked against measurements", "r²SCAN": -0.12, "HSE06": -0.14, "PBEsol": -0.1}], "agreement": {"margin": 0.1, "all methods": {"on_each_member's_sign": {"agree": 1, "disagree": 0, "too_close_to_tell": 1}, "on_each_pair's_order": {"agree": 1, "disagree": 0}}, "HSE06 against r²SCAN": {"on_each_member's_sign": {"agree": 2, "disagree": 0}, "on_each_pair's_order": {"agree": 1, "disagree": 0}, "mean_difference": -0.01, "mean_absolute_difference_as_percent_of_the_mean_size": 3.8, "mean_absolute_difference_in_changes_between_members_as_percent_of_their_mean_size": 3.8}, "PBEsol against r²SCAN": {"on_each_member's_sign": {"agree": 1, "disagree": 0, "too_close_to_tell": 1}, "on_each_pair's_order": {"agree": 1, "disagree": 0}, "mean_difference": 0.01, "mean_absolute_difference_as_percent_of_the_mean_size": 3.8, "mean_absolute_difference_in_changes_between_members_as_percent_of_their_mean_size": 3.8}}}]}